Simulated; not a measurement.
{"formula": "Bi2S3", "space_group": "Pnma", "property": "how the gap and the moments change with volume and pressure", "method": {"name": "a calculation under pressure, starting from the crystal as relaxed in rVV10", "program": "VASP 6.6.1", "run_in": "rVV10", "as_run": ["VASP calculated the response to pressure, in rVV10."], "in_general": "The crystal is held at 2% less and more volume, or 1% if its gap is narrow, with its shape and atoms relaxed, in the ground state's own method and magnetic order. The gap is that method's own, and not a hybrid's. No slope counts where the two sides differ widely, as when another band edge or spin state takes over. Our DFT code or VASP gives each cell's forces, stress, moments and levels. Our DFT code relaxes the atoms, and our own scripts do so for VASP, whose stress they correct for its cutoff. They also choose the cells and take differences."}, "notes": ["These calculations were built for searches that have targets. A number that is said to meet or count for no target, or not to be judged, is one that we don't rely on."], "structure": {"cell": {"a": 11.423, "b": 4.06, "c": 11.224}, "sites": [["Bi", "4c", 0.0093, 0.25, 0.1737], ["Bi", "4c", 0.3376, 0.25, 0.9661], ["S", "4c", 0.0509, 0.25, 0.6299], ["S", "4c", 0.2168, 0.25, 0.3058], ["S", "4c", 0.3784, 0.25, 0.5572]], "relaxed_in": "rVV10", "starting_structure": "a measured one from the Crystallography Open Database"}, "values": {"gap's_slope_with_the_logarithm_of_the_volume_in_eV": null, "gap's_slope_with_pressure_in_meV_per_GPa": null, "least_direct_gap's_slope_with_the_logarithm_of_the_volume_in_eV": 1.18, "growth_of_the_moments_for_1%_more_volume_in_%": null, "bulk_modulus_under_hydrostatic_pressure_in_GPa": 36}, "notes_on_the_results": {"notes": ["VASP calculated the response to pressure, in rVV10.", "Under pressure: with 2% less and more volume (steps of 0.02 in ln V), and the shape and atoms relaxed, the pressure changes by +0.78 and −0.65 GPa, which is a bulk modulus of 35.7 GPa. Each 1% of volume changes a by 0.55%, b by 0.17% and c by 0.28%.", "The rVV10 gap changes by −55 meV when squeezed and by +36 meV when stretched. Those make no single slope, as the bottom of the conduction bands moves to another k-point when stretched. The squeezed side alone gives a dE/d ln V of 2.77 eV and the stretched side 1.80, and neither counts for a target.", "The least direct gap changes by −27 meV when squeezed and by +20 meV when stretched, so its dE/d ln V is 1.18 eV and its dE/dP is −33.0 meV per GPa."]}, "run_times": {"this_calculation": ["The learned potential PET-OMat, finite-difference Hessian to precondition DFT's relaxation, 6 runs (20 atoms): 9 to 10 s each on 4 vCPUs (AMD EPYC), summing to 58 s.", "VASP, rVV10 relaxation in a fixed cell, 6 runs (20 atoms, 84 k-points): from 4.4 min (2 steps) to 12 min (4 steps) on 32 vCPUs, summing to 47 min.", "VASP, rVV10 single point with band energies, 3 runs (20 atoms, 20 k-points, bands at 26 k-points): 1.9 to 3.0 min each on 32 vCPUs (AMD EPYC), summing to 7.6 min.", "Together these used 29 vCPU-hours."]}}